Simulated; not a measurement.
{"formula": "Rh5Zn4Sn", "space_group": "P4/mmm", "property": "electric field gradients and quadrupole couplings", "method": {"name": "r²SCAN", "program": "dft", "known_error": "In our tests on 74 crystals, 83 quadrupole couplings of various elements lay typically 10% from the measured ones, and within 25% four times in five, though small ones can be far off."}, "notes": ["The gradients are for atoms at rest. Vzz is the tensor's principal value of largest size. A coupling is the size of eQVzz/h, for the isotope's tabulated quadrupole moment Q (Stone, IAEA, INDC(NDS)-0833, 2021). A site's number counts its element's sites in the structure's order.", "Spin–orbit coupling is left out, which can move the gradients at and beside Sn. In our tests it moved some heavy elements' by next to nothing, and Bi's in Bi₂Se₃ by over half."], "caution": "Some of these results are doubtful; see the notes after them.", "values": {"sites": {"Rh1": {"Vzz_1e21_V_per_m2": -1.08, "asymmetry": 0.0}, "Rh2": {"Vzz_1e21_V_per_m2": -0.23, "asymmetry": 0.0}, "Rh3": {"Vzz_1e21_V_per_m2": 0.78, "asymmetry": 0.0}, "Zn1": {"Vzz_1e21_V_per_m2": -0.05, "asymmetry": 0.0, "Vzz_axis": "along c (towards a neighbouring Zn)", "isotope": "67Zn", "quadrupole_coupling_size_MHz": 0.144, "highest_NQR_line_MHz": 0.043}, "Zn2": {"Vzz_1e21_V_per_m2": 0.63, "asymmetry": 0.0, "Vzz_axis": "along c (towards a neighbouring Zn)", "isotope": "67Zn", "quadrupole_coupling_size_MHz": 1.86, "highest_NQR_line_MHz": 0.557}, "Sn": {"Vzz_1e21_V_per_m2": -3.11, "asymmetry": 0.0}}}, "structure": {"cell": {"a": 3.059, "c": 14.926}, "sites": [["Rh", "1a", 0, 0, 0], ["Rh", "2g", 0, 0, 0.1945], ["Rh", "2g", 0, 0, 0.3937], ["Zn", "2h", 0.5, 0.5, 0.0966], ["Zn", "2h", 0.5, 0.5, 0.2877], ["Sn", "1d", 0.5, 0.5, 0.5]], "relaxed_in": "r²SCAN", "starting_structure": "a calculated one from the Alexandria database"}, "ground_state": {"method": "r²SCAN", "program": "dft", "energy_above_hull_meV_per_atom": 57, "magnetic_order": "none"}, "notes_on_the_results": {"notes": ["At Zn1, a coarser mesh of k-points changes the gradient by 25%.", "At Rh1, Rh2, Rh3 and Sn, a coarser mesh of k-points may change the gradient by up to a quarter, or by 0.04 × 10²¹ V/m² where it is small."]}, "run_times": {"this_property": ["r²SCAN single point with electric field gradients (10 atoms, 2,888 k-points): 19 s on 16 vCPUs (AMD EPYC).", "r²SCAN single point with electric field gradients (10 atoms, 1,350 k-points): 36 s on 4 vCPUs (AMD EPYC).", "Together these used 7.5 vCPU-minutes."]}}